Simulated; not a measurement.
{"formula": "Ce2Ni5C3", "space_group": "P4/mbm", "property": "orbital make-up of the electronic states", "method": {"name": "r²SCAN, with Löwdin's projections of the states", "program": "our DFT code", "known_error": "In our tests on 61 crystals, our DFT code and VASP agreed within 0.05 eV on a centre and 1 point on a share nine times in ten, but another choice of orbitals often changes a share by 10 to 60% of itself, and typically moves a centre by 0.1 eV, or by 0.3 for an early metal's d and 0.7 for a metal's p."}, "notes": ["Our DFT code projects the states on free atoms' orbitals, made orthogonal by Löwdin's method, and our own script averages over energy, so counts and shares are approximate.", "A shell's centre is the mean energy of the middle 80% of its filled states, over all its element's atoms, and its marks are the means around their 10% and 90% points. Its count includes its share of the bonds, so a formally empty shell has one too.", "Energies are from the Fermi level, and states are counted down to −12 eV, or −17 for Ce 5d and C 2p. A shell may have gaps between its marks, so its centre is a mean and needn't be a level. Weight in a distant band can pull a mark far out, and the centre too.", "Densities of states are of both spins, and are converged to about 5%, except beside narrow peaks and in dips. Those at the Fermi level are averaged over about 0.1 eV, so beside a steep edge they take in its tail.", "The rest of the states lies in shells that aren't named, such as most elements' outer s, or in no orbital, as between the atoms. Most metals' empty p shells aren't projected on, so their neighbours' counts and shares take in part of that weight.", "The d shell of Ce is wide enough to take in part of the neighbours' states, so its weight in the filled states and at the Fermi level can be too high.", "These states are calculated without spin–orbit coupling, which would split Ce 4f.", "The remaining notes are on the crystal's structure and ground state.", "r²SCAN leaves the 4f electron of trivalent Ce at the Fermi level, which can make an insulator a metal. A partly filled 4f shell has several states in r²SCAN, and a calculation can end in one that is up to 0.1 eV per atom above the lowest.", "r²SCAN can give a metal moments that are too large, or that the real one lacks, and can choose the wrong order."], "caution": "The crystal's structure or ground state is in some doubt; see the notes after the results.", "values": {"filled_shells": {"Ce 5d": {"electrons_per_atom": 2.2, "centre_eV": -2.94, "lower_mark_eV": -7.0, "upper_mark_eV": -0.7}, "Ce 4f": {"electrons_per_atom": 1.2, "centre_eV": -0.49, "lower_mark_eV": -2.5, "upper_mark_eV": 0.0}, "Ni 3d": {"electrons_per_atom": 8.7, "centre_eV": -2.3, "lower_mark_eV": -4.1, "upper_mark_eV": -1.1}, "C 2p": {"electrons_per_atom": 3.4, "centre_eV": -5.28, "lower_mark_eV": -8.2, "upper_mark_eV": -1.6}}, "states_at_the_fermi_level_per_eV_per_atom": 0.72, "mean_states_per_eV_per_atom_in_ranges_from_the_fermi_level": {"−1.5 to 0 eV": 0.86, "−0.3 to 0 eV": 0.82, "0 to 0.3 eV": 0.4, "0 to 1.5 eV": 1.38}, "shares_at_the_fermi_level_percent": {"Ce 4f": 66, "Ni 3d": 19, "Ce 5d": 6, "C 2p": 4, "the rest": 4}, "states_at_the_fermi_level_per_eV_per_atom_of_its_element": {"Ce 5d": 0.21, "Ce 4f": 2.39, "Ni 3d": 0.28, "C 2p": 0.11}}, "structure": {"cell": {"a": 8.229, "c": 3.951}, "sites": [["Ce", "4g", 0.1602, 0.6602, 0], ["Ni", "2a", 0, 0, 0], ["Ni", "8j", 0.0765, 0.2122, 0.5], ["C", "2b", 0, 0, 0.5], ["C", "4h", 0.4416, 0.9416, 0.5]], "relaxed_in": "r²SCAN", "starting_structure": "a calculated one from the Materials Project"}, "ground_state": {"method": "r²SCAN", "program": "our DFT code", "energy_above_hull_meV_per_atom": 0, "magnetic_order": "ferromagnetic", "kind_of_order_is_decided_in_this_method": false}, "notes_on_the_results": {"notes": ["Within 1.5 eV of the Fermi level the density of states, per eV and atom and averaged over about 0.1 eV, is highest (4.42) at the upper end of that range. Within 1.5 eV of the Fermi level it is lowest (0.38) at +0.15 eV.", "The remaining notes are on the crystal's structure and ground state.", "The magnetic order is undecided, since the lowest states are too close to rank with confidence."]}, "run_times": {"this_property": ["Our DFT code, r²SCAN single point with density of states (40 atoms, 5×5×5 k-mesh, 576-point k-mesh for the density of states, spin-polarised): 9.9 min on 16 vCPUs (AMD EPYC)."]}}